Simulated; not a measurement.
{"formula": "K3SmGa3B12S12I", "space_group": "P6_322", "property": "the band gap in LAK, TASK, mTASK or HLE17, semilocal stand-ins for a hybrid", "method": {"name": "a meta-GGA made for gaps, starting from the crystal as relaxed in r²SCAN", "program": "VASP 6.6.1", "settings": {"functional": "LAK"}, "run_in": "LAK", "in_general": "Each meta-GGA is self-consistent on the ground state's structure and magnetic order, without spin–orbit coupling. Against measured gaps, our mean signed errors for s–p semiconductors and for insulators over 4.5 eV were: TASK +0.1 and −0.5 eV, mTASK +0.4 and +0.5, LAK −0.2 and −2.4, HLE17 −0.3 and −1.7, and r²SCAN −0.6 and −2.5. All were low for oxides with empty d shells, and TASK averaged −0.7 in oxides and fluorides. VASP gives the levels, and our own scripts find the band edges. Any check in GPAW calls Libxc through a wrapper of our own for LAK and HLE17, and makes some of its PAW files afresh.", "caveats": ["Our PAW files hold the 4f electrons of Sm in the core, as those of a trivalent ion, so its 4f moments and levels are left out unless a method treats that shell by name."]}, "values": {"band_gap_in_LAK_in_eV": 2.96, "excess_of_the_least_direct_gap_over_the_band_gap_in_LAK_in_eV": 0}, "structure": {"cell": {"a": 12.94, "c": 9.311}, "sites": [["K", "6g", 0.782, 0, 0], ["Sm", "2c", "1/3", "2/3", 0.25], ["Ga", "6g", 0.4601, 0, 0], ["B", "12i", 0.2047, 0.5365, 0.7842], ["B", "12i", 0.2527, 0.5889, 0.6064], ["S", "12i", 0.0671, 0.3936, 0.8212], ["S", "12i", 0.1589, 0.5072, 0.447], ["I", "2b", 0, 0, 0.25]], "relaxed_in": "r²SCAN", "starting_structure": "a measured one from the Crystallography Open Database"}, "notes_on_the_results": {"notes": ["Band gap in LAK, by VASP, on the structure that r²SCAN gave: 2.96 eV, direct, at Γ.", "Band gap in r²SCAN itself, by our DFT code in the ground state: 2.78 eV, direct, at Γ."]}, "run_times": {"this_calculation": ["VASP, LAK ground state and band-edge search (64 atoms, 12 k-points): 84 min on 16 vCPUs (AMD EPYC)."]}}